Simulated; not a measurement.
{"step": "RuO3(OH)* + H* → RuO3* + H2O*", "face": "RuAl(100)", "about": "Part of a network of reactions for the thermal atomic layer deposition of RuAl on itself. The slab was cut from the crystal at rev-vdW-DF2's lattice (a = 2.993 Å), and is 8.8 Å thick, with its lowest 57% of atoms held and Al outermost. In rev-vdW-DF2 it had the lowest surface energy of 8 endings of 5 low-index faces that aren't polar, each in its smallest cell, at chemical potentials midway between those of the film's equilibria with its two neighbouring solids. In rev-vdW-DF2's tests of this slab with Cl, CO and an adatom, a finer k-mesh than the energies' moved an energy of adsorption by up to 0.02 eV (0.9%), a wider cell (where the site was the same) by 0.02 eV (0.9%), and more held layers by 0.02 eV (1.2%), where the percentages are of those energies' mean size.", "method": "Plane-wave PAW DFT in our DFT code. rev-vdW-DF2 made the structures and vibrations, from starts that learned potentials proposed, and r²SCAN+rVV10, optB88-vdW and RPBE are single points on those structures. optB88-vdW is close kin to rev-vdW-DF2, so their agreement shows little, and RPBE has no dispersion, so it binds large fragments too weakly. A star marks what is adsorbed. Each fragment is alone in its cell on a clean face, where a film that grows is crowded and rough. Energies are electronic, with no zero-point energy unless they say so. The slab is Al48Ru36, with its lowest 48 atoms held, in a cell of 1.07 nm² by 25 Å, with a dipole correction. Its k-mesh is 2×2 shifted for structures and 3×3 for energies, which are extrapolated from a Gaussian smearing of 0.2 eV. Each energy had a search for lower electronic states. rev-vdW-DF2's also tested for a magnet, and the other methods have spin only where it found one. Wavenumbers are with the slab held still, so by the reduced mass the stretch of a bond to one of its atoms is too low, by up to about half where that atom is much the lighter. Reactants and products are each at their lowest found, and apart, from runs that aren't among those timed here. Atoms count as bonded within 1.22 times the sum of their covalent radii plus 0.1 Å, and hollows of different stacking aren't told apart.", "search": "The learned potential PET-MAD began 36 scans and 80 guesses with the bonds half made, and refined the lowest. Another learned potential climbed from 32 copies of the lowest tops. DFT tried 1 of the lowest paths, and a lower one may exist. Moves between sites and conformers are taken to be faster than the step. One calculator jumped between all these structures, which is the likely cause of any warning on its trajectory's energy.", "known_errors": ["Against 15 barriers of small molecules on Ru, Rh, Ir and NiAl, derived from measurements (three are those of functionals that match molecular beams, one of them RPBE), the mean absolute error was 0.41 eV (46% of the mean size) in rev-vdW-DF2, 0.50 (55%) in r²SCAN+rVV10, 0.35 (39%) in optB88-vdW and 0.16 (18%) in RPBE. On average rev-vdW-DF2 put the 7 from the gas 0.56 eV (77%) too low, the 5 splittings on the surface 0.29 eV (31%) too low and the 3 recombinations 0.28 eV (22%) too high. In rev-vdW-DF2, 29 differences between them of over 0.2 eV (0.87 on average) were 58% off, and 86% had the right sign. So rev-vdW-DF2 missed our pass mark (0.2 eV and 25%, with differences under 50% off and 85% right in sign). RPBE met it. Trends between faces are barely tested. No measured case had a halogen, a precursor or a large ligand, or was on Mo or a silicide.", "In all 26 whole reactions that were checked against tabulated enthalpies (of metal halides, carbonyls and RuO₄), all four methods put the way from the gaseous precursor to the film too far uphill, by a mean 1.6 to 1.9 eV a molecule (47% to 57% of the mean size). Their spread doesn't show this error, and how it's shared among the steps is unknown.", "A random 162 steps were searched again on PET-MAD alone, about three times as hard and from another seed. In rev-vdW-DF2 its top was over 0.1 eV lower (about 14% of a typical barrier) in 24, and that much higher in 11. Only 10 of the lower ones were converged saddles that lead to the products, and those were at most 0.5 eV lower.", "As a test of the program alone, VASP made r²SCAN+rVV10 single points on the same structures for 1099 steps of smaller fragments without spin. Its barriers differed from our DFT code's by a mean 0.004 eV (0.6% of their mean size), and by at most 0.03."], "outcome": "On the lowest proposed path DFT couldn't converge this step's saddle, so the barrier is only an estimate, which may be too high or too low. The top is no stationary point: DFT relaxed it with its reacting coordinates held where PET-MAD's path was highest, and with springs on any other bond within the adsorbate that was about to part. ", "reaction_energy_eV": {"rev-vdW-DF2": 0.98, "r²SCAN+rVV10": 1.08, "optB88-vdW": 1.12, "RPBE": 1.03, "range": "0.14 eV, 13% of their mean size (0.14 eV without RPBE)", "signs": "agree"}, "in_rev-vdW-DF2": {"apart": {"RuO3(OH)*": "Ru to 4 Al and 1 Ru; O to 1 Al (×4)", "H*": "H to 1 Al", "RuO3*": "Ru to 4 Al and 1 Ru; O to 2 Al (×2); O to 1 Al", "H2O*": "O to 1 Al"}, "at_the_top": {"bonds_to_the_slab_Å": {"Ru1–Al(s)": [2.44, 2.54, 2.93, 3.16], "O2–Al(s)": [1.85], "O4–Al(s)": [1.83, 1.93], "O6–Al(s)": [1.83, 1.92], "H7–Ru(s)": [1.8]}, "own_bonds_Å": {"O2–H3": 0.98, "Ru1–O4": 2.08, "Ru1–O5": 1.69, "Ru1–O6": 2.04}, "bader_charge_e": -4.09, "bader_charges_e": {"Ru1": 0.31, "O2": -1.34, "H3": 0.54, "O4": -1.39, "O5": -0.71, "O6": -1.45, "H7": -0.05}, "work_function_eV": {"clean": 3.36, "with_it": 4.36}, "d_band_centre_of_the_bonded_atoms_when_clean_eV": -1.24, "largest_move_of_a_slab_atom_Å": 0.31, "wavenumbers_cm-1": "288i 182i 74 90 117 177 210 224 286 314 366 403 429 452 476 512 551 772 894 1049 3525"}}, "run_times": ["a search for a fragment's poses with the learned potential PET-MAD (90 atoms): 617 s on 16 vCPUs (AMD EPYC).", "a search for a step's saddles with the learned potential PET-MAD (91 atoms): 3,373 s on 16 vCPUs (AMD EPYC).", "rev-vdW-DF2 search for a saddle and its ends in our DFT code, with the learned potential PET-MAD choosing the steps (91 atoms): 4,241 s on 16 vCPUs (AMD EPYC).", "rev-vdW-DF2 relaxation of a slab in our DFT code (84 atoms): 28 s on 16 vCPUs (AMD EPYC).", "rev-vdW-DF2 single point on a slab in our DFT code, with a search for lower electronic states, 3 runs (84 to 91 atoms): 19 to 447 s each on 16 vCPUs (AMD EPYC).", "r²SCAN+rVV10 single point on a slab in our DFT code, with a search for lower electronic states, 2 runs (84 to 91 atoms): 89 to 161 s each on 16 vCPUs (AMD EPYC).", "optB88-vdW single point on a slab in our DFT code, with a search for lower electronic states, 2 runs (84 to 91 atoms): 42 to 61 s each on 16 vCPUs (AMD EPYC).", "RPBE single point on a slab in our DFT code, with a search for lower electronic states, 2 runs (84 to 91 atoms): 21 to 42 s each on 16 vCPUs (AMD EPYC).", "searches for saddles and their ends with a learned potential, and not DFT (91 atoms): 20 s on one shared H100.", "rev-vdW-DF2 force constants of an adsorbate by finite differences in our DFT code, 2 runs (91 atoms): 287 to 350 s each on 16 vCPUs (AMD EPYC)."]}